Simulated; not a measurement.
{"formula": "HfZr2Ni", "space_group": "Cmcm", "property": "orbital make-up of the electronic states", "method": {"name": "r²SCAN, with Löwdin's projections of the states", "program": "our DFT code", "known_error": "In our tests on 61 crystals, our DFT code and VASP agreed within 0.05 eV on a centre and 1 point on a share nine times in ten, but another choice of orbitals often changes a share by 10 to 60% of itself, and typically moves a centre by 0.1 eV, or by 0.3 for an early metal's d and 0.7 for a metal's p."}, "notes": ["Our DFT code projects the states on free atoms' orbitals, made orthogonal by Löwdin's method, and our own script averages over energy, so counts and shares are approximate.", "A shell's centre is the mean energy of the middle 80% of its filled states, over all its element's atoms, and its marks are the means around their 10% and 90% points. Its count includes its share of the bonds, so a formally empty shell has one too.", "Energies are from the Fermi level, and states are counted down to −12 eV, or −17 for Hf 5d and Zr 4d. A shell may have gaps between its marks, so its centre is a mean and needn't be a level. Weight in a distant band can pull a mark far out, and the centre too.", "Densities of states are of both spins, and are converged to about 5%, except beside narrow peaks and in dips. Those at the Fermi level are averaged over about 0.1 eV, so beside a steep edge they take in its tail.", "The rest of the states lies in shells that aren't named, such as most elements' outer s, or in no orbital, as between the atoms. Most metals' empty p shells aren't projected on, so their neighbours' counts and shares take in part of that weight.", "These states are calculated without spin–orbit coupling, which would split Hf 5d."], "structure": {"cell": {"a": 3.213, "b": 10.647, "c": 9.18}, "sites": [["Hf", "4c", 0, 0.0806, 0.25], ["Zr", "8f", 0, 0.3679, 0.0523], ["Ni", "4c", 0, 0.773, 0.25]], "relaxed_in": "r²SCAN", "starting_structure": "a calculated one from the Alexandria database"}, "values": {"filled_shells": {"Hf 5d": {"electrons_per_atom": 3.0, "centre_eV": -1.71, "lower_mark_eV": -3.5, "upper_mark_eV": -0.3}, "Zr 4d": {"electrons_per_atom": 3.2, "centre_eV": -1.63, "lower_mark_eV": -3.5, "upper_mark_eV": -0.3}, "Ni 3d": {"electrons_per_atom": 8.8, "centre_eV": -2.57, "lower_mark_eV": -3.3, "upper_mark_eV": -1.4}}, "states_at_the_fermi_level_per_eV_per_atom": 1.09, "mean_states_per_eV_per_atom_in_ranges_from_the_fermi_level": {"−1.5 to 0 eV": 1.11, "−0.3 to 0 eV": 1.04, "0 to 0.3 eV": 0.88, "0 to 1.5 eV": 0.94}, "shares_at_the_fermi_level_percent": {"Zr 4d": 44, "Hf 5d": 28, "Ni 3d": 9, "the rest": 19}, "states_at_the_fermi_level_per_eV_per_atom_of_its_element": {"Hf 5d": 1.22, "Zr 4d": 0.96, "Ni 3d": 0.41}}, "ground_state": {"method": "r²SCAN", "program": "our DFT code", "energy_above_hull_meV_per_atom": 21, "magnetic_order": "none"}, "notes_on_the_results": {"notes": ["Within 1.5 eV of the Fermi level the density of states, per eV and atom and averaged over about 0.1 eV, is highest (1.48) at −0.80 eV. It stays above half of that from −1.58 to +0.68 eV, which reaches beyond those 1.5 eV. Within 1.5 eV of the Fermi level it is lowest (0.65) at +0.80 eV."]}, "run_times": {"this_property": ["Our DFT code, r²SCAN single point with density of states (8 atoms, 576 k-points, 3,087-point k-mesh for the density of states): 42 s on 16 vCPUs (AMD EPYC)."]}}